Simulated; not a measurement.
{"formula": "RbI", "space_group": "Fm-3m", "property": "an insulator's onset of absorption, refractive index and limiting solar efficiency", "method": {"name": "an absorption spectrum, starting from the crystal as relaxed in r²SCAN+rVV10", "program": "dft", "settings": {"gap": "G0W0", "wavelength": 589, "thickness": 500}, "run_in": "r²SCAN+rVV10", "by_quantity": ["optical gap: r²SCAN+rVV10 with independent particles and G₀W₀'s gap, where absorption reaches 1 per μm", "band gap: G₀W₀ from r²SCAN", "birefringence: r²SCAN+rVV10 with independent particles and G₀W₀'s gap, at 589 nm; in size", "birefringence: r²SCAN+rVV10 with independent particles and G₀W₀'s gap, at long wavelengths; in size", "electronic permittivity: r²SCAN+rVV10 with independent particles and G₀W₀'s gap", "refractive index: r²SCAN+rVV10 with independent particles and G₀W₀'s gap, at 589 nm", "refractive index: r²SCAN+rVV10 with independent particles and G₀W₀'s gap, at long wavelengths"], "in_general": "Direct transitions are summed as independent particles, usually on r²SCAN's bands, and all are moved by one shift, to the chosen method's least direct gap. Excitons, local fields, phonons and spin–orbit coupling are left out. Abbe numbers are typically a quarter too high, and absorption near the edge is often only half the measured. The DFT code gives the shifted dielectric function and the gap's transitions, from few k-points, since it interpolates by k·p theory. Our own scripts work out the absorption, indices, Kane energy and a film's limiting efficiency under NREL's ASTM G173 spectrum.", "caveats": ["A shift to G₀W₀'s gap, with no excitons to draw the absorption back down, tends to make the index and its dispersion too low, most where the gap is wide."]}, "notes": ["A shift to G₀W₀'s gap, with no excitons to draw the absorption back down, tends to make the index and its dispersion too low, most where the gap is wide. Our tests of the index and the Abbe number were with HSE06's gap."], "values": {"photon_energy_at_which_absorption_reaches_1_per_μm_in_eV": 6.52, "height_of_the_onset_of_absorption_above_the_band_gap_in_eV": 0.0, "Kane_energy_of_the_transition_across_the_least_direct_gap_in_eV": 7.89, "spread_of_the_onset_of_absorption_between_polarisations_in_eV": 0, "absorption_coefficient_at_589_nm_in_per_μm": 0, "limiting_solar_efficiency_of_a_film_500_nm_thick_in_%": 0, "refractive_index_at_589_nm": 1.64, "refractive_index_at_589_nm_if_that_lies_below_the_direct_gap": 1.64, "long-wave_refractive_index_by_independent_particles": 1.61, "electronic_permittivity_by_independent_particles": 2.61, "birefringence_at_589_nm": 0, "birefringence_at_589_nm_if_that_lies_below_the_direct_gap": 0, "long-wave_birefringence_by_independent_particles": 0, "Abbe_number": 42.5, "band_gap_by_G₀W₀_to_which_the_spectrum_is_moved_in_eV": 6.51}, "structure": {"cell": {"a": 7.303}, "sites": [["Rb", "4a", 0, 0, 0], ["I", "4b", 0.5, 0.5, 0.5]], "relaxed_in": "r²SCAN+rVV10", "starting_structure": "a measured one from the Crystallography Open Database"}, "notes_on_the_results": {"notes": ["Optical spectrum by independent particles, in the DFT code with r²SCAN+rVV10, without excitons, local fields, phonons or spin–orbit coupling. Every transition is moved up by 2.08 eV, which makes the least direct gap the same as in G₀W₀ from r²SCAN, 6.51 eV. That is also its band gap.", "The transition across r²SCAN+rVV10's least direct gap, at Γ, is allowed: its Kane energy 2|p|²/m is 7.89 eV, as a mean over polarisations. That is summed over the 3 transitions within about 0.03 eV of the lowest.", "Averaged over polarisations, absorption reaches 1 per μm (10⁴ cm⁻¹) at 6.52 eV, which is at the band gap of 6.51 eV, and 10 per μm at 7.07 eV. At 589 nm (2.10 eV) there is none.", "Up to 14 eV, the mean ε₂ has peaks of 5.3 at 8.6 eV, 5.4 at 10.4 eV, 3.6 at 11.3 eV and 1.3 at 13.5 eV.", "With the ions held, the mean permittivity is 2.61 in the static limit, for a long-wave index of 1.61. At 589 nm the refractive index is 1.64. The index rises by 0.0150 from 656 to 486 nm, for an Abbe number of 42.5.", "So wide a gap takes little sunlight: a film 500 nm thick would have a limiting efficiency of 0.0%."]}, "run_times": {"this_calculation": ["G₀W₀@r²SCAN quasiparticle energies with their ground state, 6 runs (2 atoms): from 5 s (3×3×3 k-mesh, 234 bands, 100 eV screening cutoff) to 6.0 min (2×2×2 k-mesh, 1,782 bands, 400 eV screening cutoff) on 4 vCPUs (Intel Xeon), summing to 8.8 min.", "r²SCAN+rVV10 single point with band energies (2 atoms, 5×5×5 k-mesh, bands at 3 k-points): 3 s on 4 vCPUs (Intel Xeon).", "r²SCAN+rVV10 single point with independent-particle optics, 2 runs (2 atoms, 6×6×6 k-mesh): 7 s (17 empty bands) and 10 s (1 k-point for the optics, 8 empty bands) on 4 vCPUs (Intel Xeon).", "Together these used 37 vCPU-minutes."]}}